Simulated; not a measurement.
{"formula": "CsMo3Br3Cl4", "space_group": "P-31c", "property": "Bader charges", "method": {"name": "r²SCAN+U+rVV10 (U = 2.7 eV on Mo), with Bader's analysis of the density", "program": "our DFT code", "known_error": "In our tests on over 100 crystals, our DFT code's and VASP's mean charges of an element differed by 0.01 e in the median, and by about 0.3 e at most, in perchlorates, where our DFT code's match a calculation with all the electrons."}, "notes": ["A Bader charge is not an oxidation state: in a salt it's usually smaller, and in an alloy it also counts how the atoms share the space.", "Our own script averages the atoms' charges, and gives any maximum of the density on a bond between two like atoms of a non-metal or metalloid to those atoms.", "The remaining notes are on the crystal's structure and ground state.", "A U works against bonds between atoms of Mo or W, and favours moments in their place. There are such bonds in this crystal, whose energy above the hull may therefore be much too high, unless the competing phases have them too.", "In our tests on five chlorides and bromides, the gap in r²SCAN with a U was up to 1.5 eV too narrow."], "caution": "The crystal's structure or ground state is in some doubt; see the notes after the results.", "values": {"mean_charges_e": {"Cs": 0.87, "Mo": 1.09, "Br": -0.62, "Cl": -0.57}, "mean_basin_volumes_Å3": {"Cs": 39.2, "Mo": 13.3, "Br": 39.4, "Cl": 27.0}}, "structure": {"cell": {"a": 10.009, "c": 14.715}, "sites": [["Cs", "2b", 0, 0, 0], ["Cs", "2c", "1/3", "2/3", 0.25], ["Mo", "12i", 0.1825, 0.5172, 0.678], ["Br", "12i", 0.043, 0.3525, 0.0838], ["Cl", "4f", "1/3", "2/3", 0.5438], ["Cl", "12i", 0.0472, 0.3759, 0.8205]], "relaxed_in": "r²SCAN+U+rVV10 (U = 2.7 eV on Mo)", "starting_structure": "a calculated one from the Materials Project"}, "ground_state": {"method": "r²SCAN+U+rVV10", "program": "our DFT code", "energy_above_hull_meV_per_atom": 269, "magnetic_order": "none"}, "notes_on_the_results": {"notes": ["The basins leave out 4% of the cell, where the density is under 0.001 electrons per bohr³.", "The remaining notes are on the crystal's structure and ground state.", "The crystal's relaxation began in space group P31c with 44 atoms in the primitive cell, and ended within 0.03 Å of the higher symmetry of space group P-31c.", "The lowest calculated mixture of competing phases rests on the fitted energy of Mo, with which that metal's compounds are usually off by 0.1 eV for each of its atoms, and seldom by over 0.3. Alloys and other metal-rich compounds of Mo are left out in r²SCAN+U+rVV10, and one of them might lower the mixture."]}, "run_times": {"this_property": ["Our DFT code, r²SCAN+U+rVV10 single point with Bader charges (44 atoms, 48 k-points): 1.9 min on 16 vCPUs (AMD EPYC)."]}}